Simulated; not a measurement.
{"formula": "YMg", "space_group": "Pm-3m", "property": "the elastic constants, and the bulk, shear and Young's moduli, in HSE06", "method": {"name": "small strains in HSE06, starting from the crystal as relaxed in HSE06", "program": "dft", "run_in": "HSE06", "as_run": ["The DFT code strained the relaxed crystal in HSE06. Its stresses are corrected for a coarse k-mesh by runs of r²SCAN. r²SCAN has next to no gap there, so that correction is rough."], "in_general": "The crystal is relaxed in HSE06, with D3 dispersion if its ground state is in HSE06+D3 or has layers, chains or molecules, and strained slightly along each independent direction, in its magnetic order. Each cell's atoms are relaxed on a coarse k-mesh, and r²SCAN's change of stress on a fine one corrects for that, except in magnetic, correlated or nearly gapless insulators. The moduli are Hill's means at 0 K. The DFT code relaxes the crystal and each strained cell's atoms, and gives the stresses. Our own scripts combine them and fit the constants."}, "caution": "Some of these results are doubtful; see the notes after them.", "values": {"bulk_modulus_in_HSE06_in_GPa": 44, "shear_modulus_in_HSE06_in_GPa": 27, "Young's_modulus_in_HSE06_in_GPa": 67}, "structure": {"cell": {"a": 3.815}, "sites": [["Y", "1a", 0, 0, 0], ["Mg", "1b", 0.5, 0.5, 0.5]], "relaxed_in": "HSE06", "starting_structure": "a measured one from the Crystallography Open Database"}, "notes_on_the_results": {"notes": ["The DFT code strained the relaxed crystal in HSE06. Its stresses are corrected for a coarse k-mesh by runs of r²SCAN. r²SCAN has next to no gap there, so that correction is rough.", "Elastic constants in GPa (atoms relaxed under strains of about 2%): C₁₁ = 60.9, C₁₂ = 36.3, C₄₄ = 45.4.", "A polycrystal, by Hill's mean: bulk modulus 44.5 GPa, shear modulus 27.0 GPa, Young's modulus 67.4 GPa, Poisson's ratio 0.25. The crystal is so anisotropic that the mean is only a rough guide, since Reuss's and Voigt's bounds put the shear modulus between 21.9 and 32.2 GPa.", "With 1,372 k-points on the coarse mesh in place of 864, the bulk and shear moduli are 44.4 and 27.1 GPa, and single strains' stiffnesses move by up to 1%.", "Held at the hybrid's lattice and not its own, and with its atoms relaxed, r²SCAN gives a bulk modulus of 44.2 GPa and a shear modulus of 25.6 GPa."], "on_the_method": {"caveats": ["With 1,372 k-points on the coarse mesh in place of 864, the bulk and shear moduli are 44.4 and 27.1 GPa, and single strains' stiffnesses move by up to 1%."]}}, "run_times": {"this_calculation": ["r²SCAN relaxation in a fixed cell for the elastic constants (2 atoms, 21×21×21 k-mesh, 1 step): 10 s on 4 vCPUs (AMD EPYC).", "r²SCAN relaxation in a fixed cell for the elastic constants, 2 runs (2 atoms, 21×21×21 k-mesh, 1 step): 7 s each on 16 vCPUs (AMD EPYC).", "HSE06 relaxation in a fixed cell for the elastic constants, 2 runs (2 atoms, 864 k-points, 1 step): 26 to 45 s each on 16 vCPUs.", "r²SCAN single point for the elastic constants, 6 runs (2 atoms): from 2 s (864 k-points) to 23 s (21×21×21 k-mesh) on 4 vCPUs (AMD EPYC), summing to 51 s.", "HSE06 single point for the elastic constants, 2 runs (2 atoms, 1,372 k-points): 47 to 49 s each on 16 vCPUs (AMD EPYC).", "Together these used 52 vCPU-minutes."]}}